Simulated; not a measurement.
{"formula": "RaMnO2", "space_group": "P3_121", "property": "magnetic ground state among collinear orders", "method": {"name": "r²SCAN+U (U = 1.7 eV on Mn)", "program": "dft", "known_error": "On oxides and halides with a U in our tests, it told rightly whether a magnet has a net moment or is an antiferromagnet in 158 of 184, missed measured ordered moments by 0.3 μB on average, and gave an order to 10 of 11 that really have none."}, "notes": ["The moments are spins alone, and a site's is that within a sphere whose radius is about 0.4 of its atom's shortest bond.", "The values with spin–orbit coupling rest on a further run, with no atom moved and the spins started along c. All the others leave it out.", "Nearly all the compounds of Ra from which the hull is built are copies of like elements' compounds, so a missing competing phase is likelier than usual.", "In our tests on oxides of divalent Mn or Ni, the gap in r²SCAN with a U was mostly too narrow, by up to 1.8 eV."], "caution": "Some of these results are doubtful; see the notes after them.", "values": {"magnetic_order": "antiferromagnetic", "kind_of_order_is_decided_in_this_method": true, "net_moment_μB_per_formula_unit": 0.0, "site_moments_μB": {"Mn": [3.82, -3.82]}, "with_spin_orbit": {"sizes_of_spin_moments_μB": {"Mn": 3.82}}, "without_it_on_the_same_k_points": {"sizes_of_spin_moments_μB": {"Mn": 3.82}}, "list_of_orders": [{"order": "the ground state's order (spins opposed in all of the Mn–Mn pairs at 3.98 Å, all at 4.78 Å and none at 6.05 Å)", "energy_meV_per_magnetic_atom": -73}, {"order": "spins opposed in 2/3 of the Mn–Mn pairs at 3.98 Å, 2/3 at 4.78 Å and none at 6.05 Å", "energy_meV_per_magnetic_atom": -51}, {"order": "spins opposed in 2/3 of the Mn–Mn pairs at 3.98 Å, 2/3 at 4.78 Å and 2/3 at 6.05 Å", "energy_meV_per_magnetic_atom": -51}, {"order": "spins opposed in 2/3 of the Mn–Mn pairs at 3.98 Å, none at 4.78 Å and 2/3 at 6.05 Å", "energy_meV_per_magnetic_atom": -48}, {"order": "parallel spins", "energy_meV_per_magnetic_atom": 0}]}, "structure": {"cell": {"a": 6.028, "c": 7.037}, "sites": [["Ra", "3a", 0.3451, 0, "1/3"], ["Mn", "3b", 0.4015, 0, "5/6"], ["O", "6c", 0.1335, 0.6926, 0.9664]], "relaxed_in": "r²SCAN+U (U = 1.7 eV on Mn)", "starting_structure": "a guess, made by putting other elements into another crystal's structure, with its cell estimated from like compounds, by learned potentials and a fit to DFT's volumes"}, "ground_state": {"method": "r²SCAN+U", "program": "dft", "energy_above_hull_meV_per_atom": 0}, "notes_on_the_results": {"notes": ["By their coarse meshes of k-points, the list's energies can be several meV off.", "Spins are opposed in all of the Mn–Mn pairs at 3.96 Å and in all at 4.80 Å. The spins form alternating (001) layers, 2.3 Å apart. The pairs that O bridges at over 140° are Mn–O–Mn at 3.96 Å (154°), all opposed.", "This is the lowest state found from eight collinear starts. The list's distances and energies, per Mn, are from rougher runs with fewer k-points, on the structure relaxed from parallel spins. With the two compared states relaxed and with the full k-points, this state lies 78 meV per Mn below parallel spins. The list leaves out further states, from −33 up."]}}